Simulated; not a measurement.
{"material": "R-3m Bi(01-12) on P4₂/n Nb₃Si(100)", "family": "joints between two conductors", "design": {"substrate": "Nb3Si", "film": "Bi", "fit": 1}, "method": "One abrupt interface between two stoichiometric slabs in vacuum, at 0 K, with the film strained to the substrate. Indices are on the axes of each space group's standard setting. Each crystal was relaxed beforehand in r²SCAN+rVV10 in VASP. The learned potential PET-MAD ranked its faces and endings, and with D3 chose the arrangement, and but for magnetic metals and some other magnets set the film's thinning and inner displacements and each slab's far face, which DFT holds as they are. r²SCAN+rVV10 in our DFT code (PAW, 480 eV, dipole correction) relaxed up to 6 Å on each side of the interface, and the same atoms of each slab alone, for up to three pairs of endings. The values are those of the pair with the highest work of separation less the cost of its two cuts, which is the potential's less what the bare slabs gain in DFT.", "check_against_measurements": {"summary": "The works were compared with published values for 30 pairs. The 6 pairs of solid elements, whose values rest on estimated surface energies, were 0.27 J/m² off (root mean square), but the 24 of a metal on a carbide, nitride or boride, mostly measured as liquid drops and then raised by 28% (the median by which the solid metals' calculated surface energies exceed their liquids' measured surface tensions), were 1.3 J/m² too high on average, and their differences hardly beat predicting none (1.15 against 1.26 J/m²). The work functions of 41 faces, nearly all of elements, were 0.31 eV off, and 0.11 eV too low on average. Works between other compounds, and the distance, are unchecked. About a fifth of the library was added after this comparison: most of its magnets, ordered alloys and semimetals, every crystal of over 24 atoms, and those with Pr, Nd or a noble gas.", "properties": {"work of separation": {"bar": "missed, with an error in a change of 1.18 J/m², against a bar of 0.45 and 1.44 for predicting no change", "least_change_taken_as_resolved": "1.45 J/m²"}, "contact potential": {"bar": "missed, with an error in a change of 0.41 eV, against a bar of 0.30 and 0.82 for predicting no change", "least_change_taken_as_resolved": "0.45 eV"}}}, "warnings": ["So thin a slab of Bi(01-12) tends to pair its four planes into two bilayers, and then lacks the bulk's interior.", "Only those faces of Nb₃Si that have small cells were tried, so it may have one of lower energy.", "Nothing tests how far the two crystals would react in time, or whether this interface could be grown. Other faces, endings or oxygen contents can give very different values."], "caution": "Some of these results are doubtful; see the notes after them.", "substrate": {"formula": "Nb3Si", "space_group": "P4_2/n", "lattice_lengths_A": [10.206, 10.206, 5.192], "face": "(100)", "cells_in_the_ending": 1, "outer_planes_before_relaxing": "Nb₂, NbSi at 0.8 Å, NbSi at 1.2 Å, Nb₂ at 1.9 Å", "on_the_relaxed_bare_face": "each element's outermost atom lies at a depth of 0.0 Å for Nb and 0.3 Å for Si", "bare_work_function_eV": 3.65}, "film": {"formula": "Bi", "space_group": "R-3m", "lattice_lengths_A": [4.524, 4.524, 12.052], "face": "(01-12)", "cells_in_the_ending": 1, "outer_planes_before_relaxing": "Bi₂, Bi₂ at 3.4 Å", "note": "The lattice lengths are the unstrained crystal's, and the bare levels the strained film's.", "bare_work_function_eV": 4.1}, "fit": "5 cells of Bi(01-12) on 2 of Nb₃Si(100), with [4-3-11] along [010], in 106.0 Å² and 136 atoms; the film is strained by +1.4% and −3.5% in the plane and +0.9% along its normal", "values": {"work_of_separation_J_per_m2": 2.16, "shortest_distance_across_A": 2.8, "contact_potential_eV": 0.45}, "standard_errors": {"contact_potential_eV": 0.09}, "definitions": {"work_of_separation_J_per_m2": "The energy to part the interface into two relaxed slabs, with the film still strained.", "shortest_distance_across_A": "The shortest distance between an atom of the substrate and one of the film.", "contact_potential_eV": "The film's work function less the substrate's, on the bare faces that join.", "standard_errors": "Rough allowances for tied endings, a field in a slab, charge in r²SCAN's bands or a semimetal's gap on the k-mesh. They aren't statistical, and leave out the method's own error."}, "search": ["the learned potential PET-MAD, with D3's dispersion, relaxed 96 placings of 3 pairs of endings, and has a work of separation of 2.20 J/m² for this one", "Nb₃Si ends, before relaxing and in one cell of its face, in Nb₂, NbSi at 0.8 Å, NbSi at 1.2 Å, Nb₂ at 1.9 Å", "Bi ends, before relaxing and in one cell of its face, in Bi₂, Bi₂ at 3.4 Å"], "other_endings": ["in the same DFT with Nb₃Si ending in Nb, Nb₂Si at 0.6 Å, Nb₂Si at 1.5 Å, Nb at 2.1 Å, which ranks 0.09 J/m² behind: contact potential +0.22 eV and work of separation 2.07 J/m², with a bare work function of 3.88 eV for Nb₃Si and Bi–Si nearest across (its joined cell's furthest atom, of Bi, moved 2.43 Å; less sure, for a rearranged joined cell)", "in the same DFT with Nb₃Si ending in NbSi, Nb at 0.6 Å, Nb₂ at 1.2 Å, NbSi at 1.9 Å (the cut goes through a plane of Nb₂Si, and leaves it partly filled, with NbSi), which ranks 0.27 J/m² behind: contact potential −0.22 eV and work of separation 1.98 J/m², with a bare work function of 4.32 eV for Nb₃Si and Bi–Si nearest across (its joined cell's furthest atom, of Bi, moved 2.36 Å; less sure, for a rearranged joined cell)"], "bonding": "shortest distance across 2.80 Å (Bi–Si, the film's atom first); contacts within 1.17 times their covalent radii and 0.7 Å of both atoms' shortest: Bi–Si 4.7 per nm² at 2.80–3.00 Å, Bi–Nb 30.2 per nm² at 2.88–3.42 Å", "structure": {"cell_A": [[0.0, 10.206, 0.0], [-10.384, 0.0, 0.0], [0.0, 0.0, 40.32]], "symbols": "Nb Nb Si Nb Nb Si Nb Nb Nb Nb Si Nb Nb Si Nb Nb Nb Nb Si Nb Nb Si Nb Nb Nb Nb Si Nb Nb Si Nb Nb Nb Nb Si Nb Nb Si Nb Nb Nb Nb Si Nb Nb Si Nb Nb Nb Nb Si Nb Nb Si Nb Nb Nb Nb Si Nb Nb Si Nb Nb Nb Nb Si Nb Nb Si Nb Nb Nb Nb Si Nb Nb Si Nb Nb Nb Nb Si Nb Nb Si Nb Nb Nb Nb Si Nb Nb Si Nb Nb Bi Bi Bi Bi Bi Bi Bi Bi Bi Bi Bi Bi Bi Bi Bi Bi Bi Bi Bi Bi Bi Bi Bi Bi Bi Bi Bi Bi Bi Bi Bi Bi Bi Bi Bi Bi Bi Bi Bi Bi", "substrate_atoms": 96, "positions_from_the_learned_potential_A": [[-3.79, 5.13, 7.1], [-10.31, 7.73, 7.82], [-1.18, 5.23, 7.36], [-2.5, 2.36, 7.81], [-5.06, 3.15, 8.41], [-1.36, 9.99, 8.18], [-2.53, 7.22, 8.58], [-3.92, 10.13, 8.92], [-2.45, 4.26, 9.6], [-5.09, 5.97, 9.68], [-3.71, 2.07, 10.26], [-1.15, 1.46, 10.3], [-1.26, 8.75, 10.59], [-3.85, 8.11, 10.65], [-5.03, 4.07, 11.37], [-2.47, 6.01, 11.5], [-4.01, 0.13, 11.95], [-2.52, 2.92, 12.43], [-1.45, 0.29, 12.59], [-5.12, 7.04, 12.67], [-2.67, 8.27, 13.41], [-1.14, 4.82, 13.5], [-0.07, 2.18, 13.66], [-3.77, 4.94, 14.11], [-0.17, 9.34, 14.61], [-2.77, 0.99, 14.73], [-4.05, 7.2, 15.31], [-1.42, 6.59, 15.43], [-1.42, 3.61, 15.76], [-4.05, 3.0, 15.88], [-2.77, 9.24, 16.44], [-0.15, 0.85, 16.58], [-3.79, 5.25, 17.06], [-0.05, 8.04, 17.54], [-1.14, 5.4, 17.66], [-2.68, 1.95, 17.77], [-5.18, 3.14, 18.47], [-1.44, 9.93, 18.58], [-2.51, 7.32, 18.64], [-4.0, 10.11, 19.21], [-2.46, 4.27, 19.59], [-5.06, 5.96, 19.82], [-3.76, 2.17, 20.31], [-1.2, 1.47, 20.48], [-1.32, 8.75, 20.87], [-3.87, 8.03, 20.69], [-5.11, 3.97, 21.57], [-2.31, 6.11, 21.48], [-8.98, 5.13, 7.1], [-5.12, 7.73, 7.82], [-6.38, 5.23, 7.36], [-7.69, 2.36, 7.81], [-10.25, 3.15, 8.41], [-6.55, 9.99, 8.18], [-7.72, 7.22, 8.58], [-9.12, 10.13, 8.92], [-7.65, 4.26, 9.6], [-10.28, 5.97, 9.68], [-8.9, 2.07, 10.26], [-6.34, 1.46, 10.3], [-6.45, 8.75, 10.59], [-9.05, 8.11, 10.65], [-10.22, 4.07, 11.37], [-7.66, 6.01, 11.5], [-9.2, 0.13, 11.95], [-7.71, 2.92, 12.43], [-6.64, 0.29, 12.59], [-10.31, 7.04, 12.67], [-7.86, 8.27, 13.41], [-6.34, 4.82, 13.5], [-5.27, 2.18, 13.66], [-8.96, 4.94, 14.11], [-5.36, 9.34, 14.61], [-7.96, 0.99, 14.73], [-9.24, 7.2, 15.31], [-6.61, 6.59, 15.43], [-6.61, 3.61, 15.76], [-9.24, 3.0, 15.88], [-7.94, 9.21, 16.49], [-5.37, 0.85, 16.58], [-8.97, 5.27, 17.07], [-5.26, 8.02, 17.59], [-6.36, 5.4, 17.67], [-7.88, 1.91, 17.78], [-10.34, 3.15, 18.48], [-6.64, 9.91, 18.67], [-7.7, 7.3, 18.78], [-9.23, 10.03, 19.3], [-7.65, 4.21, 19.64], [-10.23, 6.14, 19.79], [-8.95, 2.06, 20.36], [-6.36, 1.49, 20.54], [-6.43, 8.65, 20.95], [-9.04, 8.15, 21.0], [-10.26, 4.08, 21.33], [-7.63, 6.11, 21.58], [-7.57, 1.13, 33.22], [-8.92, 8.18, 33.07], [-8.7, 8.24, 30.03], [-7.92, 1.01, 30.12], [-5.54, 7.25, 26.81], [-9.07, 8.11, 26.89], [-7.5, 7.67, 24.14], [-7.24, 0.34, 23.27], [-3.42, 3.18, 33.22], [-4.77, 0.01, 33.07], [-4.55, 0.07, 30.03], [-3.77, 3.05, 30.12], [-1.41, 9.43, 26.9], [-4.83, 0.01, 26.67], [-3.88, 0.12, 22.3], [-2.34, 3.36, 22.63], [-9.65, 5.22, 33.22], [-0.61, 2.06, 33.07], [-0.39, 2.12, 30.03], [-10.0, 5.09, 30.12], [-7.73, 1.09, 26.95], [-0.44, 1.89, 25.78], [-10.33, 0.34, 22.86], [-7.76, 3.43, 22.68], [-5.5, 7.26, 33.22], [-6.84, 4.1, 33.07], [-6.62, 4.16, 30.03], [-5.85, 7.13, 30.12], [-3.08, 3.16, 26.83], [-6.87, 4.04, 26.74], [-5.05, 2.8, 24.51], [-4.89, 6.5, 22.94], [-1.34, 9.3, 33.22], [-2.69, 6.14, 33.07], [-2.47, 6.2, 30.03], [-1.69, 9.17, 30.12], [-9.75, 5.1, 26.66], [-2.68, 6.17, 26.69], [-10.17, 5.97, 23.49], [-1.88, 8.11, 23.86]], "relaxed_positions_A": [[-3.79, 5.13, 7.1], [-10.31, 7.73, 7.82], [-1.18, 5.23, 7.36], [-2.5, 2.36, 7.81], [-5.06, 3.15, 8.41], [-1.36, 9.99, 8.18], [-2.53, 7.22, 8.58], [-3.92, 10.13, 8.92], [-2.45, 4.26, 9.6], [-5.09, 5.97, 9.68], [-3.71, 2.07, 10.26], [-1.15, 1.46, 10.3], [-1.26, 8.75, 10.59], [-3.85, 8.11, 10.65], [-5.03, 4.07, 11.37], [-2.47, 6.01, 11.5], [-4.01, 0.13, 11.95], [-2.52, 2.92, 12.43], [-1.45, 0.29, 12.59], [-5.12, 7.04, 12.67], [-2.67, 8.27, 13.41], [-1.14, 4.82, 13.5], [-0.07, 2.18, 13.66], [-3.77, 4.94, 14.11], [-0.17, 9.34, 14.61], [-2.77, 0.99, 14.73], [-4.05, 7.2, 15.31], [-1.42, 6.59, 15.43], [-1.42, 3.61, 15.76], [-4.05, 3.0, 15.88], [-2.76, 9.24, 16.45], [-0.17, 0.85, 16.6], [-3.77, 5.25, 17.07], [-0.05, 8.05, 17.55], [-1.13, 5.4, 17.66], [-2.69, 1.94, 17.77], [-5.17, 3.15, 18.47], [-1.47, 9.92, 18.6], [-2.52, 7.31, 18.66], [-4.01, 10.12, 19.21], [-2.45, 4.27, 19.61], [-5.06, 5.97, 19.84], [-3.76, 2.18, 20.33], [-1.2, 1.45, 20.5], [-1.31, 8.79, 20.93], [-3.88, 8.05, 20.72], [-5.09, 4.01, 21.55], [-2.25, 6.14, 21.47], [-8.98, 5.13, 7.1], [-5.12, 7.73, 7.82], [-6.38, 5.23, 7.36], [-7.69, 2.36, 7.81], [-10.25, 3.15, 8.41], [-6.55, 9.99, 8.18], [-7.72, 7.22, 8.58], [-9.12, 10.13, 8.92], [-7.65, 4.26, 9.6], [-10.28, 5.97, 9.68], [-8.9, 2.07, 10.26], [-6.34, 1.46, 10.3], [-6.45, 8.75, 10.59], [-9.05, 8.11, 10.65], [-10.22, 4.07, 11.37], [-7.66, 6.01, 11.5], [-9.2, 0.13, 11.95], [-7.71, 2.92, 12.43], [-6.64, 0.29, 12.59], [-10.31, 7.04, 12.67], [-7.86, 8.27, 13.41], [-6.34, 4.82, 13.5], [-5.27, 2.18, 13.66], [-8.96, 4.94, 14.11], [-5.36, 9.34, 14.61], [-7.96, 0.99, 14.73], [-9.24, 7.2, 15.31], [-6.61, 6.59, 15.43], [-6.61, 3.61, 15.76], [-9.24, 3.0, 15.88], [-7.94, 9.21, 16.5], [-5.38, 0.85, 16.62], [-8.96, 5.27, 17.08], [-5.24, 8.02, 17.59], [-6.34, 5.41, 17.67], [-7.89, 1.9, 17.77], [-10.34, 3.15, 18.5], [-6.66, 9.89, 18.68], [-7.71, 7.29, 18.79], [-9.23, 10.03, 19.29], [-7.66, 4.22, 19.63], [-10.25, 6.13, 19.8], [-8.94, 2.07, 20.38], [-6.37, 1.49, 20.51], [-6.46, 8.67, 21.01], [-9.08, 8.15, 21.0], [-10.24, 4.09, 21.37], [-7.59, 6.15, 21.58], [-7.45, 1.14, 33.28], [-8.8, 8.19, 33.13], [-8.58, 8.25, 30.08], [-7.8, 1.01, 30.18], [-5.45, 7.22, 26.88], [-8.96, 8.13, 26.94], [-7.4, 7.64, 24.12], [-7.22, 0.36, 23.27], [-3.3, 3.18, 33.28], [-4.65, 0.02, 33.13], [-4.43, 0.08, 30.08], [-3.65, 3.05, 30.18], [-1.33, 9.34, 26.93], [-4.75, 0.03, 26.85], [-3.78, 0.16, 22.28], [-2.33, 3.37, 22.68], [-9.53, 5.22, 33.28], [-0.49, 2.06, 33.13], [-0.27, 2.12, 30.08], [-9.88, 5.09, 30.18], [-7.61, 1.08, 27.0], [-0.42, 1.89, 25.93], [-10.35, 0.4, 22.97], [-7.7, 3.44, 22.66], [-5.38, 7.26, 33.28], [-6.72, 4.1, 33.13], [-6.5, 4.16, 30.08], [-5.73, 7.13, 30.18], [-3.1, 3.1, 26.87], [-6.81, 4.09, 26.8], [-5.1, 2.78, 24.51], [-4.81, 6.48, 23.0], [-1.22, 9.3, 33.28], [-2.57, 6.14, 33.13], [-2.35, 6.2, 30.08], [-1.57, 9.18, 30.18], [-9.71, 5.1, 26.68], [-2.61, 6.13, 26.81], [-10.09, 5.97, 23.54], [-1.86, 8.05, 23.86]], "largest_force_eV_per_A": 0.031}, "notes_on_the_results": {"warnings": ["Bi has few states at its Fermi level, which its faces, strain or doping can therefore move, and it's calculated without spin–orbit coupling. On this k-mesh its slab shows a gap of 0.17 eV, within which that level is unsure, and the standard errors allow half of it.", "The joined cell has rearranged, moving an atom of Bi in Bi by 3.0 Å, and another search could end elsewhere."]}, "run_times": ["structure search with the learned potential PET-MAD and D3 (136 atoms): 362 s on 16 vCPUs (Intel Xeon).", "r²SCAN+rVV10 relaxation of a slab in our DFT code, 7 runs (40 to 136 atoms): 43 to 417 s each on 16 vCPUs (AMD EPYC).", "r²SCAN+rVV10 single point of a slab in our DFT code, 3 runs (136 atoms): 194 to 506 s each on 60 vCPUs (AMD EPYC, Intel Xeon).", "r²SCAN+rVV10 single point of a slab in our DFT code, 4 runs (40 to 96 atoms): 40 to 140 s each on 16 vCPUs (AMD EPYC)."]}